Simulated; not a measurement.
{"title": "Co-reactant's ligand exchange, on α-cristobalite SiO₂(101) with 4.9 single silanols per nm²: first HfCp(NMe₂)₃ binds at O–H and loses NMe₂ as HNMe₂; and in this step H₂O₂ replaces the grafted group's NMe₂ with OOH, releasing HNMe₂", "sort": "co-reactant's ligand exchange", "process": "Steps of this sort occur in a co-reactant's half-cycle of atomic layer deposition. These molecules and this surface are one of many combinations that were calculated for comparison, and need not be a working process.", "equation": "O–Hf(C₅H₅)(NMe₂)₂* + H₂O₂ → O–Hf(C₅H₅)(NMe₂)(OOH)* + HNMe₂", "notation": "A star marks what is bound to the surface. The atoms before a grafted atom count the surface's hydrogens that its ligands have taken, and it may be bonded to more. Cp is cyclopentadienyl and NMe₂ is dimethylamido.", "surface": "α-cristobalite SiO₂(101) with 4.9 single silanols per nm², carrying the product of O–H* + HfCp(NMe₂)₃ → O–Hf(C₅H₅)(NMe₂)₂* + HNMe₂. Its Hf atom is bonded to one O of the face's own", "molecules": ["HfCp(NMe₂)₃, (cyclopentadienyl)tris(dimethylamido)hafnium", "H₂O₂, hydrogen peroxide", "HNMe₂, dimethylamine"], "series": [{"series": "on α-cristobalite SiO₂(101) with 4.9 single silanols per nm²: first M(C₅H₅)(NMe₂)₃ binds at O–H and loses NMe₂ as HNMe₂; and in this step H₂O₂ replaces the grafted group's NMe₂ with OOH, releasing HNMe₂", "what_changes": "the central atom M", "here": "Hf"}, {"series": "on α-cristobalite SiO₂(101) with 4.9 single silanols per nm²: first a precursor of Hf binds at O–H and loses NMe₂ as HNMe₂; and in this step H₂O₂ replaces the grafted group's NMe₂ with OOH, releasing HNMe₂", "what_changes": "the rest of the precursor", "here": "HfCp(NMe₂)₃"}, {"series": "on α-cristobalite SiO₂(101) with 4.9 single silanols per nm²: first HfCp(NMe₂)₃ binds at O–H and loses NMe₂ as HNMe₂; and in this step HY replaces the grafted group's NMe₂ with Y, releasing HNMe₂", "what_changes": "the molecule HY", "here": "H₂O₂"}], "method": {"slab": "The slab was cut from the bulk crystal, with two sheets of tetrahedra. Its lowest layers are held at the bulk's places, and their cut bonds are capped with H. Its top was annealed with the learned potential PET-MAD-S 1.6, and r²SCAN+rVV10 then chose among several forms. The cell has r²SCAN+rVV10's own lattice constants. For this record DFT relaxed all but the 40 held atoms of the slab's 140 (HfSi₃₂C₉H₃₂N₂O₆₄), in a periodic cell of 12.86 by 12.86 Å at 99° (1.63 nm²) that is 27.5 Å high.", "dft": "Plane-wave PAW DFT in our DFT code, with a cutoff of 540 eV (around which the plane waves fade out), the Γ point alone, Gaussian smearing of 0.01 eV and a dipole correction. Each gas is one molecule in a box, at the same cutoff. Structures were converged on r²SCAN+rVV10's own forces, to 0.03 eV/Å unless a doubt says otherwise, by our optimiser, in which a learned potential only chooses the next point. Each energy is then a single point with a search for lower electronic states, magnetic ones included. The values in HSE06-D3(BJ), rev-vdW-DF2, RPBE and ωB97M-V are such single points on r²SCAN+rVV10's structures, and not those methods' own minima or saddles. RPBE has no dispersion term, so can put a state that dispersion binds, as it does a large adsorbed molecule, far too high.", "search": "Paths were searched with the potential PET-MAD (PET-MAD-S 1.6, learned from r²SCAN without spin), with D3(BJ) added. From 6 choices of reacting atoms it relaxed 224 poses with the bonds half made, tried to climb from 32 of them to saddles, and drove the bonds from 20 other starts, and found 40 paths, repeats included. The choices were of these sorts: at the grafted Hf, with the molecule's hydrogen going straight to the NMe₂; at the grafted Hf, with the molecule's proton passed on by an OH bonded to one Si. A second learned potential made 166 further searches for saddles and relaxed 200 poses of the adsorbed gas. The path that is given began as the second potential's proposal. 8 of the lowest paths were then tried in DFT. The record gives one that runs downhill from the gas if there is one, and otherwise the lowest, preferring those without side reactions. Each saddle has a negative curvature in DFT, and was followed down on both sides. A lower path, or another reaction altogether, may exist. Any barrier between the gas and the path's start wasn't searched for in DFT.", "zero_point_terms": "They are harmonic, from the vibrations of 17 atoms at and around the reacting bonds, with all the others held. Each is for r²SCAN+rVV10's own states, and needn't suit a method whose value is between others.", "warnings": "The optimiser's points go through the program's interface for dynamics, which can warn of a trajectory's energy whenever the search jumps to an unrelated structure. A real change of electronic state at a given structure shows against its single point, and is then listed as a doubt."}, "known_errors": ["This sort of step missed our check against measurements. Against 4 measured apparent activation energies, of silanes with silica's OH and of water with Al–CH₃, with zero-point terms added, r²SCAN+rVV10 was off by 0.27 eV on average (31% of their mean size), and too low in 2. On the same structures the error was 0.26 eV (30%) in HSE06-D3(BJ), 0.28 eV (33%) in rev-vdW-DF2, 0.48 eV (56%) in RPBE. Of 5 differences over 0.3 eV between those cases, r²SCAN+rVV10 had the right sign in 3, and was off by 0.45 eV (55%) on average. One reference was measured in supercritical CO₂, and one is our slope through two measured rates. No barrier of a metal precursor, or on a nitride, was checked. As a rough test of energies, one molecule's ligand exchanges in r²SCAN+rVV10 released this share of a whole cycle's measured heat, which includes the film's condensation: 72% for Al₂O₃.", "In 97 random steps of this kind, searched with one potential, a second search with twice the tries found a path more than 0.1 eV lower, or one with no barrier, in 16, where barriers averaged 0.9 eV. Three slower ones hadn't ended, and neither search can find a mechanism that wasn't among its routes.", "On our structures, mostly of non-metals, VASP's single points repeated 133 of r²SCAN+rVV10's barriers to 0.008 eV on average (1% of their mean size), and 159 reaction energies to 0.012 eV (1%). A finer k-mesh moved such values by under 0.01 eV on average (under 1%), and by 0.17 eV at most.", "Energies are electronic ones, extrapolated to no smearing, with no zero-point, thermal or entropy terms and no spin–orbit coupling. They hold for this slab and coverage, and the slab's size wasn't varied for this case."], "doubts": ["Some of these results are doubtful; see the notes after them."], "reacting_bonds": {"site_and_mechanism": "at the grafted Hf, with the molecule's proton passed on by an OH bonded to one Si", "bonds_to_form": ["Hf112–O141", "H143–O104", "H108–N124"], "bonds_to_break": ["O141–H143", "O104–H108"], "bonds_free_to_break_or_stay": ["Hf112–N124"]}, "outcome": "One saddle was found on the path. The path's largest rise is from the path's end to the products apart.", "values": [{"quantity": "barrier", "definition": "The energy of the saddle less that of the adsorbed complex. The path itself starts 0.28 eV above the latter, and no barrier between those two was calculated.", "eV": {"r²SCAN+rVV10": 0.28, "HSE06-D3(BJ)": 0.4, "rev-vdW-DF2": 0.37, "RPBE": 0.71, "ωB97M-V": 0.31}, "agreement": "The slab's 4 methods with dispersion span 0.12 eV, or 43% of r²SCAN+rVV10's value.", "zero_point_term_to_add_eV": {"r²SCAN+rVV10": -0.05}}, {"quantity": "saddle's energy from the gas", "definition": "The energy of the saddle less that of the reactants apart. It's negative where the saddle lies below the gas's level.", "eV": {"r²SCAN+rVV10": -0.53, "HSE06-D3(BJ)": -0.33, "rev-vdW-DF2": -0.36, "RPBE": 0.47, "ωB97M-V": -0.39}, "agreement": "The slab's 4 methods with dispersion agree on the sign, and span 0.20 eV, or 38% of r²SCAN+rVV10's value. RPBE, without dispersion, has the opposite sign to r²SCAN+rVV10.", "zero_point_term_to_add_eV": {"r²SCAN+rVV10": 0.04}}, {"quantity": "reverse barrier", "definition": "The energy of the saddle less that of the path's end.", "eV": {"r²SCAN+rVV10": 0.76, "HSE06-D3(BJ)": 0.77, "rev-vdW-DF2": 0.74, "RPBE": 0.88, "ωB97M-V": 0.88}, "agreement": "The slab's 4 methods with dispersion span 0.14 eV, or 18% of r²SCAN+rVV10's value.", "zero_point_term_to_add_eV": {"r²SCAN+rVV10": -0.11}}, {"quantity": "largest rise", "definition": "Each method's own largest rise from one state to a later one, between the reactants and the products, among the states that it calculated. In r²SCAN+rVV10 it's from the path's end to the products apart.", "eV": {"r²SCAN+rVV10": 0.7, "HSE06-D3(BJ)": 0.54, "rev-vdW-DF2": 0.54, "RPBE": 0.71, "ωB97M-V": 0.72}, "agreement": "The slab's 4 methods with dispersion span 0.18 eV, or 26% of r²SCAN+rVV10's value.", "zero_point_term_to_add_eV": {"r²SCAN+rVV10": -0.1}}, {"quantity": "adsorption energy", "definition": "The energy of the adsorbed complex less that of the reactants apart. It's negative where the gas binds, before it reacts. Only places near the reacting sites were searched.", "eV": {"r²SCAN+rVV10": -0.81, "HSE06-D3(BJ)": -0.73, "rev-vdW-DF2": -0.72, "RPBE": -0.23, "ωB97M-V": -0.71}, "agreement": "The slab's 4 methods with dispersion agree on the sign, and span 0.10 eV, or 12% of r²SCAN+rVV10's value. RPBE, without dispersion, has the same sign as r²SCAN+rVV10.", "zero_point_term_to_add_eV": {"r²SCAN+rVV10": 0.1}}, {"quantity": "reaction energy", "definition": "The energy of the products apart less that of the reactants apart. It's negative where the step releases energy. The surface after was relaxed from this path's end, and may not be in its lowest form.", "eV": {"r²SCAN+rVV10": -0.59, "HSE06-D3(BJ)": -0.57, "rev-vdW-DF2": -0.56, "RPBE": -0.87, "ωB97M-V": -0.56}, "agreement": "The slab's 4 methods with dispersion agree on the sign, and span 0.03 eV, or 5% of r²SCAN+rVV10's value. RPBE, without dispersion, has the same sign as r²SCAN+rVV10.", "zero_point_term_to_add_eV": {"r²SCAN+rVV10": 0.05}}, {"quantity": "reaction energy to the lowest product found", "definition": "The same equation's energy, to the lowest product of a separate search over sites and conformers, which a learned potential proposed and DFT relaxed. No path to that product was calculated. This case's series take this value. Its route or site, before it relaxed: at the grafted Hf, with the molecule's proton passed on by an OH bonded to one Si. In it O105 is bonded to H143 and Si82; O141 is bonded to O142 and Hf112; H143 is bonded to O105.", "eV": {"r²SCAN+rVV10": -0.96, "HSE06-D3(BJ)": -0.82, "rev-vdW-DF2": -0.9, "RPBE": -1.05, "ωB97M-V": -0.87}, "agreement": "The slab's 4 methods with dispersion agree on the sign, and span 0.14 eV, or 15% of r²SCAN+rVV10's value. RPBE, without dispersion, has the same sign as r²SCAN+rVV10."}, {"quantity": "reaction energy before anything leaves", "definition": "The energy of the path's end less that of the reactants apart.", "eV": {"r²SCAN+rVV10": -1.28, "HSE06-D3(BJ)": -1.11, "rev-vdW-DF2": -1.1, "RPBE": -0.41, "ωB97M-V": -1.27}, "agreement": "The slab's 4 methods with dispersion agree on the sign, and span 0.18 eV, or 14% of r²SCAN+rVV10's value. RPBE, without dispersion, has the same sign as r²SCAN+rVV10.", "zero_point_term_to_add_eV": {"r²SCAN+rVV10": 0.15}}, {"quantity": "desorption energy of what leaves", "definition": "The energy of the products apart less that of the path's end. It includes the surface's relaxation afterwards, and no barrier to it was searched for.", "eV": {"r²SCAN+rVV10": 0.7, "HSE06-D3(BJ)": 0.54, "rev-vdW-DF2": 0.54, "RPBE": -0.46, "ωB97M-V": 0.72}, "agreement": "The slab's 4 methods with dispersion agree on the sign, and span 0.18 eV, or 26% of r²SCAN+rVV10's value. RPBE, without dispersion, has the opposite sign to r²SCAN+rVV10.", "zero_point_term_to_add_eV": {"r²SCAN+rVV10": -0.1}}], "rate_constants": {"about": "log₁₀ of rates in s⁻¹ over one saddle at one site, by harmonic transition-state theory. Each takes its method's energies, and r²SCAN+rVV10's quantum vibrations of the atoms that the zero-point terms cover, with those under 50 cm⁻¹ raised to that. The spread is that of the methods with dispersion. It isn't the whole error, since tunnelling, other paths, anharmonic motion and the other atoms' entropy are left out. None is given where a barrier is too low for the theory, or from a molecule that the method binds by under 3kT. They haven't been checked against measurements, and aren't rates of growth or etching.", "tables": [{"of": "From the gas over the saddle. It's for a free site and an ideal gas at 1 Torr, and holds while adsorbed molecules mostly desorb again. None is given where they would mostly fill the site.", "rates": [{"celsius": 100, "log10_per_second": {"r²SCAN+rVV10": null, "HSE06-D3(BJ)": 4.6, "rev-vdW-DF2": 4.9, "RPBE": -6.3, "ωB97M-V": null}}, {"celsius": 200, "log10_per_second": {"r²SCAN+rVV10": null, "HSE06-D3(BJ)": 3.7, "rev-vdW-DF2": 3.9, "RPBE": -4.9, "ωB97M-V": 4.3}}, {"celsius": 300, "log10_per_second": {"r²SCAN+rVV10": 4.8, "HSE06-D3(BJ)": 3.1, "rev-vdW-DF2": 3.3, "RPBE": -4.0, "ωB97M-V": 3.6}, "spread_in_decades": 1.7}, {"celsius": 400, "log10_per_second": {"r²SCAN+rVV10": 4.1, "HSE06-D3(BJ)": 2.7, "rev-vdW-DF2": 2.8, "RPBE": -3.4, "ωB97M-V": 3.1}, "spread_in_decades": 1.4}]}, {"of": "From the adsorbed complex over the saddle. The molecule can desorb instead, so this doesn't rank gases by how readily they react. Another stretch of the step rises by more than this barrier, so the whole step can be slower.", "rates": [{"celsius": 100, "log10_per_second": {"r²SCAN+rVV10": 9.2, "HSE06-D3(BJ)": 7.6, "rev-vdW-DF2": 8.0, "RPBE": 3.4, "ωB97M-V": 8.8}, "spread_in_decades": 1.6}, {"celsius": 200, "log10_per_second": {"r²SCAN+rVV10": 9.8, "HSE06-D3(BJ)": 8.5, "rev-vdW-DF2": 8.9, "RPBE": 5.2, "ωB97M-V": 9.5}, "spread_in_decades": 1.3}, {"celsius": 300, "log10_per_second": {"r²SCAN+rVV10": 10.2, "HSE06-D3(BJ)": 9.1, "rev-vdW-DF2": 9.4, "RPBE": null, "ωB97M-V": 9.9}, "spread_in_decades": 1.1}, {"celsius": 400, "log10_per_second": {"r²SCAN+rVV10": 10.4, "HSE06-D3(BJ)": 9.5, "rev-vdW-DF2": 9.8, "RPBE": null, "ωB97M-V": 10.2}, "spread_in_decades": 0.9}]}, {"of": "Backwards from the path's end over the saddle. The molecule can desorb instead, so this doesn't rank gases by how readily they react.", "rates": [{"celsius": 100, "log10_per_second": {"r²SCAN+rVV10": 3.8, "HSE06-D3(BJ)": 3.6, "rev-vdW-DF2": 4.0, "RPBE": null, "ωB97M-V": 2.2}, "spread_in_decades": 1.8}, {"celsius": 200, "log10_per_second": {"r²SCAN+rVV10": 5.7, "HSE06-D3(BJ)": 5.5, "rev-vdW-DF2": 5.9, "RPBE": null, "ωB97M-V": 4.4}, "spread_in_decades": 1.5}, {"celsius": 300, "log10_per_second": {"r²SCAN+rVV10": 6.9, "HSE06-D3(BJ)": 6.8, "rev-vdW-DF2": 7.1, "RPBE": null, "ωB97M-V": 5.8}, "spread_in_decades": 1.3}, {"celsius": 400, "log10_per_second": {"r²SCAN+rVV10": 7.8, "HSE06-D3(BJ)": 7.6, "rev-vdW-DF2": 7.9, "RPBE": null, "ωB97M-V": 6.9}, "spread_in_decades": 1.0}]}]}, "states": {"about": "All of these are r²SCAN+rVV10's, unless a key names another method. An atom's number is its place in the cell, and a bonded neighbour is any atom within about 1.3 times the sum of the covalent radii, which at a saddle can be a mere contact. Energies count from the surface before the step, with any arriving gas far away. An imaginary wavenumber is from DFT's curvature along a direction that the optimiser's model gave, so its size is a lower limit. Stiff vibrations are the harmonic ones above 1300 cm⁻¹, of the atoms around the reacting bonds alone. A slab's gap and edges are those of the whole thin slab at its k-points, surface states and underside included, so they aren't the material's own. Where a molecule has no bound empty level, its LUMO is a state of its box. The dipole is the whole cell's, and is positive where its positive end is on top.", "in_order": [{"state": "the surface before the step", "is": "a minimum", "lengths_Å": {"H108–N124": 4.72, "O104–H108": 0.97, "Hf112–N124": 2.1}, "bonded_neighbours_Å": {"O104": "H108 0.97, Si81 1.63", "H108": "O104 0.97", "Hf112": "O98 1.98, N133 2.01, N124 2.10, C114 2.48, C113 2.48, C117 2.50, C115 2.51, C116 2.52, C134 2.80", "N124": "C123 1.46, C125 1.46, Hf112 2.10"}, "bader_charges_e": {"O104": -1.45, "H108": 0.62, "Hf112": 2.42, "N124": -1.26}, "gap_eV": {"r²SCAN+rVV10": 4.27, "HSE06-D3(BJ)": 5.05}, "band_edges_from_the_vacuum_eV": {"r²SCAN+rVV10": {"highest_filled": -5.33, "lowest_empty": -1.06}, "HSE06-D3(BJ)": {"highest_filled": -5.92, "lowest_empty": -0.87}}, "dipole_e_Å": 0.47}, {"state": "the arriving gas", "is": "a molecule of H₂O₂", "lengths_Å": {"O141–H143": 0.97}, "stiff_vibrations_per_cm": [1332, 1444, 3758, 3761], "bonded_neighbours_Å": {"O141": "H143 0.97, O142 1.45", "H143": "O141 0.97"}, "bader_charges_e": {"O141": -0.57, "H143": 0.57}, "homo_lumo_gap_eV": {"r²SCAN+rVV10": 5.92, "HSE06-D3(BJ)": 7.33}}, {"state": "the adsorbed complex", "is": "a minimum off the path, the lowest that was found with the gas whole, which may lie at another site", "energy_eV": -0.81, "lengths_Å": {"O141–H143": 0.98, "O142–H111": 1.67, "H144–O105": 1.72}, "bonded_neighbours_Å": {"O105": "H109 1.05, Si82 1.60", "H111": "O107 0.99", "O141": "H143 0.98, O142 1.45", "O142": "H144 0.99, O141 1.45", "H143": "O141 0.98", "H144": "O142 0.99"}, "bader_charges_e": {"O105": -1.52, "H111": 0.66, "O141": -0.6, "O142": -0.66, "H143": 0.6, "H144": 0.63, "sum over the atoms from the gas": -0.03}, "gap_eV": {"r²SCAN+rVV10": 4.18, "HSE06-D3(BJ)": 4.99}, "dipole_e_Å": 0.23}, {"state": "the path's start", "is": "a minimum", "energy_eV": -0.53, "lengths_Å": {"Hf112–O141": 2.41, "H143–O104": 1.67, "H108–N124": 1.57, "O141–H143": 1.0, "O104–H108": 1.05, "Hf112–N124": 2.14}}, {"state": "the saddle", "is": "a saddle", "energy_eV": -0.53, "lengths_Å": {"Hf112–O141": 2.39, "H143–O104": 1.62, "H108–N124": 1.47, "O141–H143": 1.0, "O104–H108": 1.09, "Hf112–N124": 2.16}, "angles_deg": {"H143–O141–Hf112": 106, "N124–Hf112–O141": 80, "O141–H143–O104": 156, "H108–O104–H143": 81, "O104–H108–N124": 172, "Hf112–N124–H108": 99}, "imaginary_wavenumber_per_cm": 111, "bonded_neighbours_Å": {"O104": "H108 1.09, Si81 1.61", "H108": "O104 1.09", "Hf112": "O98 1.97, O141 2.39, N133 2.10, N124 2.16, C113 2.51, C114 2.52, C117 2.52, C115 2.54, C116 2.54", "N124": "C123 1.47, C125 1.47, Hf112 2.16", "O141": "H143 1.00, O142 1.45, Hf112 2.39", "H143": "O141 1.00"}, "bader_charges_e": {"O104": -1.51, "H108": 0.6, "Hf112": 2.5, "N124": -1.26, "O141": -0.7, "H143": 0.64}, "gap_eV": {"r²SCAN+rVV10": 3.6, "HSE06-D3(BJ)": 4.6}, "dipole_e_Å": 0.49}, {"state": "the path's end", "is": "a minimum", "energy_eV": -1.28, "lengths_Å": {"Hf112–O141": 2.1, "H143–O104": 1.0, "H108–N124": 1.03, "O141–H143": 1.61, "O104–H108": 3.48, "Hf112–N124": 2.4}, "bonded_neighbours_Å": {"O104": "H143 1.00, Si81 1.60", "H108": "N124 1.03", "Hf112": "O98 1.99, O141 2.10, N133 2.09, N124 2.40, C113 2.48, C117 2.49, C114 2.51, C116 2.52, C115 2.53", "N124": "H108 1.03, C125 1.47, C123 1.48, Hf112 2.40", "O141": "O142 1.46, Hf112 2.10", "H143": "O104 1.00"}, "bader_charges_e": {"O104": -1.51, "H108": 0.45, "Hf112": 2.5, "N124": -1.14, "O141": -0.68, "H143": 0.65}, "gap_eV": {"r²SCAN+rVV10": 3.25, "HSE06-D3(BJ)": 4.27}, "dipole_e_Å": 0.84}, {"state": "the surface after the step", "is": "a minimum", "lengths_Å": {"Hf112–O141": 1.96, "H143–O104": 0.98, "O141–H143": 1.76}, "stiff_vibrations_per_cm": [1499, 3454, 3486], "bonded_neighbours_Å": {"O104": "H143 0.98, Si81 1.60", "Hf112": "O141 1.96, O98 1.98, N133 2.04, C117 2.47, C116 2.48, C115 2.50, C113 2.50, C114 2.52", "O141": "O142 1.44, Hf112 1.96", "H143": "O104 0.98"}, "bader_charges_e": {"O104": -1.5, "Hf112": 2.45, "O141": -0.7, "H143": 0.65}, "gap_eV": {"r²SCAN+rVV10": 3.99, "HSE06-D3(BJ)": 4.93}, "band_edges_from_the_vacuum_eV": {"r²SCAN+rVV10": {"highest_filled": -5.42, "lowest_empty": -1.43}, "HSE06-D3(BJ)": {"highest_filled": -6.03, "lowest_empty": -1.09}}, "dipole_e_Å": 0.33}, {"state": "the leaving gas", "is": "a molecule of C₂H₇N", "lengths_Å": {"H108–N124": 1.01}, "bonded_neighbours_Å": {"H108": "N124 1.01", "N124": "H108 1.01, C123 1.45, C125 1.45"}, "bader_charges_e": {"H108": 0.34, "N124": -1.03}, "homo_lumo_gap_eV": {"r²SCAN+rVV10": 5.15, "HSE06-D3(BJ)": 5.61}}]}, "structures": {"about": "Positions in Å of the reacting groups and the atoms that hold them, with the vacuum along +z. The slab is periodic in its plane, so two bonded atoms may be printed a cell apart. The minima and saddles are r²SCAN+rVV10's.", "the path's start": "Si81 5.09 12.31 12.80; O104 4.91 11.54 14.20; H108 4.36 11.91 15.01; Hf112 1.76 11.24 15.92; C123 3.85 13.69 16.24; N124 3.60 12.25 16.33; C125 4.55 11.67 17.29; H126 3.15 14.18 15.56; H127 3.78 14.18 17.22; H128 4.86 13.87 15.87; H129 4.39 12.07 18.30; H130 4.47 10.59 17.32; H131 5.58 11.91 16.99; O141 3.31 9.64 15.00; O142 4.05 8.77 15.90; H143 4.02 10.17 14.55; H144 4.53 8.24 15.22", "the saddle": "Si81 5.10 12.31 12.81; O104 4.91 11.55 14.21; H108 4.34 11.93 15.05; Hf112 1.78 11.25 15.91; C123 3.85 13.73 16.20; N124 3.63 12.28 16.29; C125 4.57 11.73 17.27; H126 3.16 14.20 15.51; H127 3.76 14.22 17.18; H128 4.87 13.93 15.84; H129 4.38 12.12 18.27; H130 4.52 10.64 17.29; H131 5.60 11.99 17.00; O141 3.34 9.68 15.00; O142 4.09 8.81 15.90; H143 4.05 10.22 14.55; H144 4.56 8.28 15.22", "the path's end": "Si81 5.12 12.32 12.84; O104 5.03 11.67 14.30; H108 3.60 10.36 17.19; Hf112 1.32 10.57 15.85; C123 3.53 12.37 17.31; N124 2.93 11.04 17.55; C125 2.84 10.76 19.00; H126 3.74 12.49 16.25; H127 2.85 13.15 17.64; H128 4.48 12.47 17.85; H129 2.20 11.49 19.49; H130 2.43 9.77 19.16; H131 3.83 10.82 19.46; O141 3.18 10.02 15.05; O142 3.94 9.11 15.91; H143 4.31 11.02 14.52; H144 4.46 8.65 15.23"}, "notes_on_the_results": {"doubts": ["One of the potential's lowest adsorbed complexes reacted as DFT relaxed it, by this step or another, so there may be a way with no barrier, or a deeper well before the saddle."]}, "run_times": ["search for the lowest product with the learned potential PET-MAD and D3(BJ), 2 runs (144 to 150 atoms): 535 to 647 s each on 16 vCPUs (AMD EPYC, Intel Xeon).", "first guesses at the step's saddles with the learned potential PET-MAD and D3(BJ), 2 runs (144 to 150 atoms): 430 to 1,173 s each on 16 vCPUs (AMD EPYC, Intel Xeon).", "relaxations with a learned potential, and not DFT, 3 runs (134 to 144 atoms): 46 to 49 s each on one shared H100.", "checks of the proposed structures with the learned potential PET-MAD and D3(BJ), 3 runs (144 to 150 atoms): 74 to 666 s each on 8 vCPUs (AMD EPYC).", "r²SCAN+rVV10 relaxation in our DFT code, with the learned potential PET-MAD choosing the steps, 17 runs (112 to 144 atoms): 32 to 190 s each on 16 vCPUs (AMD EPYC).", "r²SCAN+rVV10 single point in our DFT code, with a search for lower electronic states, 20 runs (112 to 144 atoms): 43 to 223 s each on 16 vCPUs (AMD EPYC, Intel Xeon).", "r²SCAN+rVV10 relaxation of a molecule in our DFT code, with the learned potential PET-MAD choosing the steps (38 atoms): 103 s on 16 vCPUs (AMD EPYC).", "r²SCAN+rVV10 single point of a molecule in our DFT code, with a search for lower electronic states (38 atoms): 48 s on 16 vCPUs (AMD EPYC).", "search for the step's paths with the learned potential PET-MAD and D3(BJ) (144 atoms): 6,076 s on 16 vCPUs (AMD EPYC).", "searches for saddles and their ends with a learned potential, and not DFT, 3 runs (144 atoms): 36 to 288 s each on one shared H100.", "turning groups about their bonds, with no energies: 5 s on 4 vCPUs (Intel Xeon).", "r²SCAN+rVV10 relaxation of a molecule in our DFT code, with the learned potential PET-MAD choosing the steps, 3 runs (4 to 10 atoms): 18 to 34 s each on 8 vCPUs (AMD EPYC).", "r²SCAN+rVV10 single point of a molecule in our DFT code, with a search for lower electronic states, 3 runs (4 to 10 atoms): 17 to 33 s each on 8 vCPUs (AMD EPYC).", "r²SCAN+rVV10 search for saddles and their ends in our DFT code, with the learned potential PET-MAD choosing the steps (144 atoms): 2,153 s on 16 vCPUs (AMD EPYC).", "rev-vdW-DF2 single point in our DFT code, with a search for lower electronic states, 2 runs (134 to 140 atoms): 50 to 69 s each on 16 vCPUs (AMD EPYC).", "RPBE single point in our DFT code, with a search for lower electronic states, 2 runs (134 to 140 atoms): 33 to 44 s each on 16 vCPUs (AMD EPYC).", "HSE06-D3(BJ) single point in our DFT code, with a search for lower electronic states, 2 runs (134 to 140 atoms): 13 to 14 s each on one H200.", "ωB97M-V single point in our DFT code, with a search for lower electronic states, 2 runs (134 to 140 atoms): 26 to 30 s each on one H200.", "rev-vdW-DF2 single point of a molecule in our DFT code, with a search for lower electronic states, 2 runs (4 to 10 atoms): 15 s each on 8 vCPUs (AMD EPYC).", "RPBE single point of a molecule in our DFT code, with a search for lower electronic states, 2 runs (4 to 10 atoms): 8 s each on 8 vCPUs (AMD EPYC).", "HSE06-D3(BJ) single point of a molecule in our DFT code, with a search for lower electronic states, 2 runs (4 to 10 atoms): 15 to 19 s each on 8 vCPUs (AMD EPYC).", "ωB97M-V single point of a molecule in our DFT code, with a search for lower electronic states, 2 runs (4 to 10 atoms): 37 to 45 s each on 8 vCPUs (AMD EPYC).", "rev-vdW-DF2 single points on 4 structures in our DFT code, with a search for lower electronic states (144 atoms): 236 s on 16 vCPUs (AMD EPYC).", "RPBE single points on 4 structures in our DFT code, with a search for lower electronic states (144 atoms): 127 s on 16 vCPUs (AMD EPYC).", "HSE06-D3(BJ) single points on 4 structures in our DFT code, with a search for lower electronic states (144 atoms): 52 s on one H200.", "ωB97M-V single points on 4 structures in our DFT code, with a search for lower electronic states (144 atoms): 135 s on one H200.", "r²SCAN+rVV10 force constants by finite differences in our DFT code, 5 runs (134 to 144 atoms): 680 to 1,585 s each on 16 vCPUs (AMD EPYC, Intel Xeon).", "r²SCAN+rVV10 force constants by finite differences in our DFT code, 2 runs (4 to 10 atoms): 62 to 179 s each on 8 vCPUs (AMD EPYC)."]}